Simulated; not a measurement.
{"property": "adsorption energy", "adsorbate": "BCl3", "adsorbate_name": "boron trichloride", "adsorbate_formula": "BCl3", "surface": "a free sheet of graphene", "series": ["Adsorption of chlorinating gases on a free sheet of graphene, changing the gas", "Adsorption of BCl3 on layered materials, changing the material"], "definition": "The energy of the slab with one adsorbate, less those of the relaxed clean slab and the free adsorbate, so that a negative one means binding. It has no zero-point, thermal or spin–orbit term.", "method": "Plane-wave PAW DFT, with a dipole correction and Gaussian smearing of 0.2 eV, extrapolated to none. r²SCAN+rVV10 relaxed the slabs at a cutoff of 570 eV with a shifted 3×3 mesh. rev-vdW-DF2 and RPBE-D3 are self-consistent single points on those structures, at 510 eV. D3 is the dftd3 library's, with zero damping for RPBE. The free adsorbate is in a box, at Γ with 0.01 eV of smearing. The DFT code's cutoffs are the middle of a smooth edge, and its single points have its search for lower electronic states. The slab's runs have no spin.", "slab": "The sheet has the bulk crystal's lattice, and one atom is held so that it can't drift. Its cell has 50 C, and one adsorbate on one side, which is 0.77 per nm².", "search": "The learned potential PET-MAD with D3 and another learned potential proposed poses from 208 starts and 48 further moves. DFT took a few steps in 10 trials, and went on to relax 3. The search was for the whole molecule, and didn't look for its reactions, whose products may lie much lower. Starts were put in contact, so a barrier may lie between the gas and a structure here.", "known_errors": "Against 9 measured energies of hydrocarbons, N₂ and CO on graphite or graphene, r²SCAN+rVV10 passed our check. It missed them by 0.01 eV on average (3% of their mean), and changes between like cases by 0.02 eV (7%). The other methods' errors in the energies were 6% in rev-vdW-DF2 and 6% in RPBE-D3. None of those adsorbates had B or Cl, so this case counts as unchecked. In 76 adsorptions of molecules on silicon and, less often, its oxide and nitride, mostly weak ones, the mean differences from our values corrected to CCSD(T) were 8% (0.05 eV) for r²SCAN+rVV10, 10% for rev-vdW-DF2, 12% for ωB97M-V, 15% for RPBE-D3 and 17% for HSE06-D3. In 70 random cases, two searches that were at least as thorough as this one differed by over 0.05 eV in five (by up to 1.2 eV, or about 50%), and in a sixth only one of them found a minimum with the molecule whole. So a lower structure is missed in a few per cent or more. In 25 cases, 1.3 to 2 times the area moved the energy by 0.02 eV on average (1%), and 0.19 at most. In 27 cases on nine crystalline faces, a slab half as thick again moved it by 0.01 eV on average (1%) and 0.08 at most, but on rutile TiO₂(110) the thickness moved it by up to 0.3 eV (12%).", "adsorption_energy_eV": {"r²SCAN+rVV10": -0.38, "rev-vdW-DF2": -0.37, "RPBE-D3": -0.34}, "agreement": "The 3 functionals agree on the sign. They span 0.04 eV, or 11% of r²SCAN+rVV10's value.", "in_r²SCAN+rVV10": {"geometry": {"about": "A bond here is a distance within 0.4 Å of the sum of two covalent radii, or 0.3 Å with H.", "binding": "No atom of it is within bonding distance of the surface, and it has no ordinary hydrogen bond.", "pair_that_comes_nearest_to_a_bond_ang": {"adsorbate B to surface C": 3.36}, "height_of_its_lowest_B_over_the_outermost_C_ang": 3.35, "its_most_changed_bonds_free_and_adsorbed_ang": {"B–Cl": [[1.739, 1.741], [1.739, 1.741], [1.739, 1.741]]}, "largest_move_in_the_slab_but_for_H_ang": {"C": 0.02}, "shortest_distance_to_its_periodic_images_ang": 9.26}, "parts_of_the_energy_eV": {"straining_the_slab": 0.0, "straining_the_adsorbate": 0.0, "joining_the_two_in_those_shapes": -0.38}, "rVV10's_term_within_the_whole_eV": -0.24, "bader_charges_e": {"net_on_the_adsorbate's_atoms": -0.01}, "dipole_of_the_free_adsorbate_debye": 0.0, "work_function_clean_and_covered_eV": [4.27, 4.32], "vibrations": {"about": "Harmonic and unscaled. The slab is fixed. Modes against the surface are rough, and those under 100 cm⁻¹ aren't listed.", "free_per_cm": [956, 953, 471, 455, 254, 254], "adsorbed_per_cm": [943, 943, 468, 440, 253, 253], "change_of_zero_point_energy_on_adsorption_eV": 0.01}, "structure": {"about": "In Å, from the slab's nearest atom, with z along the outward normal.", "cell_ang": [[12.274, 0.0, 0.0], [-6.137, 10.629, 0.0], [0.0, 0.0, 21.0]], "adsorbate": ["B -0.01 0.01 3.36", "Cl -0.04 1.75 3.37", "Cl -1.51 -0.88 3.38", "Cl 1.51 -0.84 3.38"], "nearest_atoms_of_the_slab": ["C 0.00 0.00 0.00", "C 0.00 2.83 0.00", "C -2.45 -1.42 0.00", "C 2.45 -1.42 0.01", "C -1.23 2.13 0.00", "C 2.45 0.00 0.01", "C -1.23 -2.13 0.00", "C -2.45 0.00 0.00", "C 1.23 2.13 0.00", "C 1.23 -2.13 0.01", "C -1.23 0.71 0.00", "C 1.23 0.71 0.00", "C 0.00 -1.42 0.00"]}}, "orbital_levels_from_the_vacuum_eV": {"about": "An empty level within 1.2 eV of the vacuum is left out.", "r²SCAN+rVV10": {"free_adsorbate": {"highest_filled": -8.0, "lowest_empty": -2.4}}}, "runs_below": "They are those on the slab with its adsorbate, and any that ran out of memory. The references' had like inputs, and are left out with their warnings. The first steps were stopped after six on purpose, which the DFT code can call a failure.", "run_times": ["relaxations with a learned potential, and not DFT (54 atoms): 16 s on one shared H100.", "search for poses with the learned potential PET-MAD-S 1.6.0 and D3 (54 atoms): 1,060 s on 16 vCPUs (AMD EPYC).", "r²SCAN+rVV10 first steps from several poses in the DFT code, 3 runs (54 atoms): 228 to 398 s each on 8 vCPUs (AMD EPYC).", "r²SCAN+rVV10 relaxation, 3 runs (54 atoms): 265 to 384 s each on 8 vCPUs (AMD EPYC).", "r²SCAN+rVV10 forces at displaced structures, for vibrations, in the DFT code (54 atoms): 1,002 s on 8 vCPUs (AMD EPYC).", "r²SCAN+rVV10 single point (54 atoms): 105 s on 8 vCPUs (AMD EPYC).", "rev-vdW-DF2 and RPBE single points (54 atoms): 59 s on 8 vCPUs (AMD EPYC)."]}